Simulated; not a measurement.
{"formula": "Zr3O3N2", "space_group": "Cmcm", "property": "lattice thermal conductivity", "of": {"temperature_K": 300}, "method": {"name": "the phonons' Boltzmann equation with three-phonon, four-phonon and isotope scattering, and wave-like tunnelling between branches, on forces from r²SCAN", "program": "The DFT code, phono3py 4.13 and FourPhonon 1.3, with our own scripts for the force constants", "known_error": "In our test of r²SCAN near 300 K on 44 crystals that are bonded in three dimensions, it lay typically 13% above single crystals' measured values and 50% above polycrystals', and one in ten was off by a factor of 2."}, "notes": ["The crystal is taken as perfectly ordered, and any mixing of its elements on one kind of site, as in a solid solution, would usually lower the conductivity, and greatly if their masses differ widely.", "The conductivity is a mean over directions, for the perfect lattice as it is at 0 K, whether or not that survives to this temperature.", "The force constants were fitted to the forces in 86 randomly displaced supercells, with Born charges found by perturbation theory with r²SCAN.", "The strongest bonds set the cubic forces' share, which says little of a loosely held atom.", "The carriers' medians are weighted by the heat that each mode carries, and that of the free path needn't be the product of the other two. These medians follow whichever modes still carry the heat, so more scattering can raise them.", "Branches are counted from the lowest at each wavevector.", "The phonons' mesh has 550 wavevectors, and a listed mode's share of the heat is that of all its equivalent wavevectors together. The modes nearest Γ also stand for the longer waves that the mesh misses, so their shares, and those of the lowest frequencies, depend on the mesh.", "Tunnelling between branches is in the conductivity, and is left out of the shares of the heat and of the medians.", "The grains' walls are taken to scatter every phonon. The values by axis within one grain have the bulk crystal's tunnelling.", "An element's sites are numbered in the order in which the structure lists them.", "Wavevectors q are in the reciprocal axes of the conventional cell. After ≡ comes the shortest equivalent one.", "The remaining notes are on the crystal's structure and ground state.", "The gap in r²SCAN is typically 20 to 30% too narrow, by our tests."], "structure": {"cell": {"a": 4.048, "b": 10.643, "c": 10.646}, "sites": [["Zr", "4c", 0, 0.1909, 0.25], ["Zr", "8f", 0, 0.1434, 0.5577], ["O", "4c", 0, 0.753, 0.25], ["O", "8f", 0, 0.0436, 0.1156], ["N", "8f", 0, 0.2987, 0.0789]], "relaxed_in": "r²SCAN", "starting_structure": "a calculated one from the Materials Project"}, "values": {"conductivity_W_per_m_K": 15, "conductivity_by_axis_W_per_m_K": {"a": 16, "b": 12, "c": 17}, "isotopically_pure_conductivity_W_per_m_K": 15, "conductivity_in_100_nm_grains_W_per_m_K": 7.9, "conductivity_by_axis_within_one_100_nm_grain_W_per_m_K": {"a": 8.6, "b": 6.1, "c": 9.1}, "frequency_below_which_heat_is_carried_in_100_nm_grains_cm-1": {"50%": 103, "90%": 273}, "percent_of_heat_by_the_lowest_three_branches_in_100_nm_grains": 55, "lattice_thermal_diffusivity_mm2_per_s": 6.9, "isochoric_heat_capacity_MJ_per_m3_K": 2.17, "heat_carriers": {"median_free_path_nm": 91, "median_speed_km_per_s": 3.6, "median_lifetime_ps": 21, "percent_of_heat_capacity_that_carries_half_the_heat": 0.85}, "frequency_below_which_heat_is_carried_cm-1": {"50%": 70, "90%": 211}, "percent_of_heat_by_frequency_cm-1": {"0 to 50": 33, "50 to 100": 36, "100 to 150": 15, "150 to 200": 5, "200 to 250": 5, "250 to 300": 2, "over 300": 5}, "percent_of_heat_by_branch": {"1": 31, "2": 25, "3": 17, "4": 5, "5": 4, "6": 1, "7 to 48": 16}, "modes_that_carry_the_most_heat": [{"branch": 1, "at": "q = (0, 1/5, 1/5)", "equivalent_wavevectors": 4, "frequency_cm-1": 33, "speed_km_per_s": 4.1, "lifetime_ps": 150, "percent_of_heat": 3.5}, {"branch": 2, "at": "q = (1/11, 1/5, 1/5)", "equivalent_wavevectors": 8, "frequency_cm-1": 48, "speed_km_per_s": 4.3, "lifetime_ps": 67, "percent_of_heat": 3.3}, {"branch": 2, "at": "q = (0, 0, 1/5)", "equivalent_wavevectors": 2, "frequency_cm-1": 28, "speed_km_per_s": 4.5, "lifetime_ps": 210, "percent_of_heat": 3.2}, {"branch": 1, "at": "q = (1/11, 0, 0)", "equivalent_wavevectors": 2, "frequency_cm-1": 19, "speed_km_per_s": 2.8, "lifetime_ps": 420, "percent_of_heat": 3.2}, {"branch": 2, "at": "q = (1/11, 0, 0)", "equivalent_wavevectors": 2, "frequency_cm-1": 33, "speed_km_per_s": 4.3, "lifetime_ps": 150, "percent_of_heat": 2.6}, {"branch": 2, "at": "q = (0, 1/5, 1/5)", "equivalent_wavevectors": 4, "frequency_cm-1": 41, "speed_km_per_s": 4.5, "lifetime_ps": 84, "percent_of_heat": 2.3}, {"branch": 1, "at": "q = (0, 1/5, 0)", "equivalent_wavevectors": 2, "frequency_cm-1": 16, "speed_km_per_s": 2.5, "lifetime_ps": 480, "percent_of_heat": 2.3}, {"branch": 3, "at": "q = (0, 1/5, 0)", "equivalent_wavevectors": 2, "frequency_cm-1": 49, "speed_km_per_s": 7.8, "lifetime_ps": 48, "percent_of_heat": 2.2}], "heat_capacity_weighted_anharmonic_linewidth_percent_of_frequency": 1.7, "cubic_forces_at_classical_thermal_displacements_percent_of_harmonic": 12, "four_phonon_percent_of_heat_carrying_phonons_scattering": 5, "tunnelling_percent_of_conductivity": 3}, "ground_state": {"method": "r²SCAN", "program": "dft", "energy_above_hull_meV_per_atom": 7, "magnetic_order": "none"}, "notes_on_the_results": {"notes": ["The conductivity would be 6% higher without four-phonon scattering, and unchanged in the relaxation-time approximation.", "Our own correction for the longest sound waves, which phono3py's mesh samples poorly, gives 14% of the conductivity.", "Tunnelling isn't calculated again for the mean values without four-phonon scattering, with one isotope of each element and in grains, but is held at 0.46 W/(m K).", "By the fitted force constants, the lowest optical mode at Γ is 114 cm⁻¹, moving the atoms mostly along a, with 78% of its kinetic energy on Zr (78% on Zr2) and 18% on O (18% on O2); and the lowest mode of the waves that double the cell, at the zone-boundary point q = (1, 0, 0) ≡ (0, 1, 0), is 54 cm⁻¹, moving the atoms mostly along a, with 85% of its kinetic energy on Zr (54% on Zr2 and 31% on Zr1).", "A separate calculation of its harmonic spectrum, by frozen waves, found no imaginary mode at its own wavevectors."]}, "run_times": {"this_property": ["Drawing of randomly displaced supercells: 2 s on 4 vCPUs (AMD EPYC).", "r²SCAN single point, 16 runs: from 16 s (64 atoms, 3 k-points) to 28 s (48 atoms, 2×2×2 k-mesh) on 4 vCPUs (AMD EPYC), summing to 6.1 min.", "r²SCAN single point, 74 runs: from 9 s (48 atoms, 12 k-points) to 26 s (80 atoms, 2×2×2 k-mesh) on 16 vCPUs (AMD EPYC), summing to 17 min.", "r²SCAN DFPT permittivity and Born charges with their ground state (16 atoms, 48 k-points, further k-points of its own for the field's response): 24 s on 16 vCPUs (AMD EPYC).", "phono3py and FourPhonon, phonon Boltzmann transport with three-phonon scattering and randomly sampled four-phonon processes, after a fit of force constants to given forces (16 atoms, 550 three-phonon q-points): 4.5 min on 16 vCPUs (AMD EPYC).", "Together these used 6.3 vCPU-hours."]}}